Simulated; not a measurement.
{"formula": "Ba2H3Br", "space_group": "P-3m1", "property": "core-level binding energy in X-ray photoemission", "of": {"line": "Ba 3d5/2"}, "method": {"name": "HSE06 without the valence electrons' spin–orbit coupling, with a core electron taken out of one atom in a supercell of 48 atoms, and the valence electrons relaxed (ΔSCF)", "program": "dft", "known_error": "In our tests without moments, this calculation in HSE06 put 15 measured lines of elements past Ti too low by 0.4 to 2.8 eV, and in our runs it put the 3d lines of Ba and Cs about 5 eV below estimates that add r²SCAN's shift to the metal's measured line, so only differences between one element's crystals should be set against measurements."}, "notes": ["The hole leaves the supercell charged. The DFT code adds 0.43 eV for its periodic images, with the electrons' permittivity of 3.7 to 4.1 that it gives in r²SCAN.", "Counted from the valence band's top, an energy tells as much of that top as of the atom's charge, and a spectrum that is counted from the Fermi level would lie higher.", "The energies are the calculation's own, with no measured line to set their scale. In the supercell, the DFT code's search for a lower state of the electrons was off. Satellites, vibrations and surfaces are left out.", "The remaining notes are on the crystal's structure and ground state.", "The gap in r²SCAN is typically 20 to 30% too narrow, by our tests."], "structure": {"cell": {"a": 4.457, "c": 7.623}, "sites": [["Ba", "2d", "1/3", "2/3", 0.1967], ["H", "1a", 0, 0, 0], ["H", "2d", "1/3", "2/3", 0.8481], ["Br", "1b", 0, 0, 0.5]], "relaxed_in": "r²SCAN", "starting_structure": "a measured one from the Crystallography Open Database"}, "values": {"binding_energy_from_the_valence_band_top_eV": 775.68, "counted_from": "the valence band's top"}, "ground_state": {"method": "r²SCAN", "program": "dft", "energy_above_hull_meV_per_atom": 0, "magnetic_order": "none"}, "notes_on_the_results": {"notes": ["The same calculation in plain r²SCAN gives 778.78 eV. Part of that difference is the core's own, and alike in all of the element's crystals."]}, "run_times": {"this_property": ["HSE06 single point (6 atoms, 72 k-points): 6 s on 16 vCPUs (AMD EPYC).", "r²SCAN DFPT permittivity and Born charges with their ground state (6 atoms, 196 k-points, further k-points of its own for the field's response): 13 s on 16 vCPUs (AMD EPYC).", "pydefect, image-charge correction: 2 s on 4 vCPUs (AMD EPYC).", "HSE06 ΔSCF core-level binding energy from a ground state and a spin-polarised core-hole run (48 atoms, 9 k-points): 14 min on 16 vCPUs (AMD EPYC).", "r²SCAN single point (6 atoms, 72 k-points): 6 s on 4 vCPUs (AMD EPYC).", "r²SCAN ΔSCF core-level binding energy from a ground state and a spin-polarised core-hole run (48 atoms, 9 k-points): 74 s on 16 vCPUs (AMD EPYC).", "Together these used 4.0 vCPU-hours."]}}